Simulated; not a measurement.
{"formula": "Cd2ZnO3", "space_group": "Imm2", "property": "Bader charges", "method": {"name": "r²SCAN, with Bader's analysis of the density", "program": "our DFT code", "known_error": "In our tests on over 100 crystals, our DFT code's and VASP's mean charges of an element differed by 0.01 e in the median, and by about 0.3 e at most, in perchlorates, where our DFT code's match a calculation with all the electrons."}, "notes": ["A Bader charge is not an oxidation state: in a salt it's usually smaller, and in an alloy it also counts how the atoms share the space.", "Our own script averages the atoms' charges, and gives any maximum of the density on a bond between two like atoms of a non-metal or metalloid to those atoms.", "The remaining notes are on the crystal's structure and ground state.", "The gap of an oxide of Zn, Cd, In or tetravalent Sn in r²SCAN is often half the real one."], "values": {"mean_charges_e": {"Cd": 1.2, "Zn": 1.28, "O": -1.22}, "mean_basin_volumes_Å3": {"Cd": 17.1, "Zn": 11.1, "O": 14.2}}, "structure": {"cell": {"a": 3.421, "b": 10.412, "c": 4.925}, "sites": [["Cd", "4d", 0, 0.3368, 0], ["Zn", "2a", 0, 0, 0.0044], ["O", "2b", 0, 0.5, 0.7156], ["O", "4d", 0, 0.1548, 0.7772]], "relaxed_in": "r²SCAN", "starting_structure": "a calculated one from the Alexandria database"}, "ground_state": {"method": "r²SCAN", "program": "our DFT code", "energy_above_hull_meV_per_atom": 77, "magnetic_order": "none"}, "run_times": {"this_property": ["Our DFT code, r²SCAN single point with Bader charges (6 atoms, 480 k-points): 7 s on 4 vCPUs (AMD EPYC)."]}}